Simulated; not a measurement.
{"formula": "Sc2Mg7", "space_group": "P-31m", "property": "relaxed structure and formation energy", "method": {"name": "r²SCAN", "program": "dft", "known_error": "On alloys and other crystals with few anions or none in our tests, it missed measured formation enthalpies by 0.05 eV per atom and volumes by 1.5% on average. Its competing phases and elements may have used any of our builds. Put on one zero, their energies agreed within 0.13 meV per atom in nine of ten, but about one magnetic run in fifty ended in another state."}, "notes": ["A learned potential took the relaxation's first steps, and DFT finished it. No distortion of lower symmetry was looked for, except any that an order of spins or orbitals brings, so the crystal may be unstable against one.", "The hull is built from a list of measured and predicted phases of these elements, in the same method. Most of those were relaxed by a learned potential and then loosely by DFT, which in a few left the potential's cell as it was.", "In our tests the cohesive energies of 22 transition metals missed by 0.4 eV per atom on average, and a compound carries its elements' errors in proportion.", "The states at the Fermi level are averaged over about 0.1 eV.", "A label such as Mg1 counts that element's sites, in the structure's order.", "The formation energy is relative to hcp Sc (ferromagnetic in r²SCAN, unlike the real metal; the moments lower that metal by about 40 meV per Sc atom) and hcp Mg.", "Our list of phases has no other structure of this formula, so none was compared."], "caution": "Some of these results are doubtful; see the notes after them.", "structure": {"cell": {"a": 5.579, "c": 7.769}, "sites": [["Sc", "2c", "1/3", "2/3", 0], ["Mg", "1a", 0, 0, 0], ["Mg", "6k", 0.3295, 0, 0.3323]], "relaxed_in": "r²SCAN", "before_relaxation": {"source": "a calculated one from the Alexandria database", "space_group": "P-31m", "cell": {"a": 5.591, "c": 7.769}, "sites": [["Sc", "2c", "1/3", "2/3", 0], ["Mg", "1a", 0, 0, 0], ["Mg", "6k", 0.3305, 0, 0.332]]}}, "values": {"formation_energy_eV_per_atom": 0.019, "energy_above_hull_meV_per_atom": 48, "cohesive_energy_eV_per_atom": 2.21, "band_gap_eV": 0.0, "states_at_fermi_level_per_eV_per_atom": 0.51, "unenhanced_sommerfeld_coefficient_mJ_per_K2_per_mol_of_atoms": 1.21, "density_g_per_cm3": 2.06, "volume_Å3_per_atom": 23.27, "magnetic_order": "antiferromagnetic", "kind_of_order_is_decided_in_this_method": false, "net_moment_μB_per_formula_unit": 0.0, "dimensions_of_bonding": 3, "is_polar": false, "nearest_neighbours_Å": {"Mg–Mg": 3.17, "Sc–Mg": 3.19}, "neighbours": {"Sc": "9 Mg (6 at 3.19 and 3 at 3.22 Å) and 3 Sc at 3.22 Å [cuboctahedron]", "Mg1": "6 Mg at 3.17 Å and 6 Sc at 3.22 Å [cuboctahedron]", "Mg2": "10 Mg at 3.17 to 3.24 Å and 2 Sc at 3.19 Å [cuboctahedron]"}, "lowest_mixture_of_other_formulas": [{"formula": "ScMg3", "space_group": "P6_3/mmc", "share_of_atoms": 0.778, "formation_energy_eV_per_atom": -0.033, "structure_is_from": "the Materials Project"}, {"formula": "ScMg7", "space_group": "I4/mmm", "share_of_atoms": 0.222, "formation_energy_eV_per_atom": -0.017, "structure_is_from": "Alexandria"}], "energy_above_that_mixture_meV_per_atom": 48}, "notes_on_the_results": {"notes": ["The relaxed crystal is itself among the listed phases, one from Alexandria.", "The magnetic order is undecided, since the lowest states are too close to rank with confidence. DFT often gives a metal weak moments that the real one lacks, so this one's may not be real."]}, "run_times": {"relaxation_and_ground_state": ["The learned potential PET-MAD, first guess at the structure, which DFT may not use (9 atoms): 16 s on 4 vCPUs (AMD EPYC).", "r²SCAN single point, 11 runs: from 6 s (9 atoms, 245 k-points, light settings) to 72 s (9 atoms, 245 k-points, spin-polarised, light settings) on 4 vCPUs, summing to 5.4 min.", "r²SCAN single point, 2 runs (18 atoms, 96 k-points, spin-polarised, light settings): 6 to 8 s each on 16 vCPUs.", "r²SCAN single point (18 atoms, 350 k-points, spin-polarised): 4 s on one H100 GPU.", "r²SCAN relaxation, 2 runs (9 atoms, 245 k-points, spin-polarised, 4 steps): 20 to 37 s each on 4 vCPUs.", "r²SCAN single point with band energies (18 atoms, 350 k-points, bands at 174 k-points, spin-polarised): 66 s on 16 vCPUs (AMD EPYC).", "Together these used 48 vCPU-minutes and 4 s of an H100."]}}